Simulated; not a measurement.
{"formula": "LiNi(CO3)(SO4)", "space_group": "P2_1", "property": "altermagnetism and spin splitting", "method": {"name": "r²SCAN+U (U = 2.4 eV on Ni)", "program": "dft", "known_error": "Its classing of a given order agreed with a second analysis for all 137 antiferromagnets in our tests, so it is as sure as the calculated order and structure."}, "notes": ["In the calculated order, spins are opposed in half of the Ni–Ni pairs at 4.74 Å and in half at 4.92 Å. The real crystal's pattern can be another.", "The remaining notes are on the crystal's structure and ground state.", "In our tests on oxides of divalent Mn or Ni, the gap in r²SCAN with a U was mostly too narrow, by up to 1.8 eV.", "r²SCAN+U can choose the wrong magnetic order, or give one to a crystal that really has none."], "values": {"is_altermagnet": false, "largest_spin_moment_within_a_sphere_μB": 1.43, "best_other_order_less_best_altermagnet_meV_per_magnetic_atom": -8.0}, "structure": {"cell": {"a": 4.931, "b": 6.433, "c": 8.358, "beta": 93.5}, "sites": [["Li", "2a", 0.2188, 0, 0.2763], ["Ni", "2a", 0.2159, 0.2608, 0.8433], ["C", "2a", 0.2835, 0.2567, 0.5641], ["S", "2a", 0.2727, 0.7654, 0.9168], ["O", "2a", 0.0479, 0.269, 0.625], ["O", "2a", 0.1517, 0.7783, 0.0751], ["O", "2a", 0.1697, 0.5812, 0.8275], ["O", "2a", 0.2082, 0.9474, 0.8184], ["O", "2a", 0.3178, 0.2228, 0.4223], ["O", "2a", 0.427, 0.2427, 0.05], ["O", "2a", 0.4775, 0.2772, 0.6754]], "relaxed_in": "r²SCAN+U (U = 2.4 eV on Ni)", "starting_structure": "a calculated one from the Alexandria database"}, "ground_state": {"method": "r²SCAN+U", "program": "dft", "energy_above_hull_meV_per_atom": 106, "magnetic_order": "antiferromagnetic"}, "notes_on_the_results": {"notes": ["It isn't an altermagnet, since a translation takes one spin's atoms to the other's, which makes the two spins' bands the same at every k-point. Of the orders that were searched, the best altermagnet lies 8 meV per Ni higher. That compares the best order of each sort on the structure and k-points of the search's rougher runs, and so leaves out what each gains by relaxing."]}}